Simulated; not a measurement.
{"formula": "Nb2O5", "space_group": "P1", "property": "point defect", "of": {"defect": "Tm on Nb's site", "site": ["Nb", "1a", 0.9405, 0.3532, 0.5325]}, "method": {"name": "r²SCAN supercell at one k-point, searched from several starting structures in PBEsol, corrected for its size, and set against HSE06's band edges, with the 4f electrons of Tm held in the core, as many as Tm³⁺ has", "program": "VASP 6.6.1, with our DFT code for the band edges and the permittivity, and pydefect 0.10.1 for the correction", "known_error": "This sort of defect wasn't checked systematically, but donors' levels deeper than 0.1 eV were 0.4 eV from measured ones on average, and anion vacancies' 0.6 eV; any level at which the 4f shell of Tm gains or loses an electron is missing, and so is any charge that needs one; formation energies were 0.5 eV off for Schottky and Frenkel pairs, nearly all in halides, and a like calculation of neutral oxygen vacancies was 0.8 eV off."}, "notes": ["Charges from +2 to −2 were calculated, in a supercell of 168 atoms whose images lie 11.4 Å apart. There, at one mean-value k-point, away from Γ, VASP relaxed 18 defect structures with PBEsol, and then, with r²SCAN, the best at each charge that the defect held. A relaxation stops, often at its first step in the second functional, once it is predicted to gain under 4 meV more in the first or 8 meV in the second, and that gain is counted. One that runs out of steps may have up to 50 meV left. The size correction (after Kumagai and Oba) uses a static permittivity of 25 to 42 by axis. Of three sites it is on the one that is lowest at a charge of −2, by 0.77 and 1.55 eV in PBEsol. Its other charges were started only there, and on another site its levels may differ. Of the 16 sites that Nb has, only three were calculated.", "The 4f electrons of Tm are held in the core, so any band edge, level or trapping that they would bring is left out.", "Only the nearest neighbours are listed, so longer bonds may be left out.", "The remaining notes are on the crystal's structure and ground state.", "The gap in r²SCAN is typically 20 to 30% too narrow, by our tests."], "caution": "Some of these results are doubtful; see the notes after them.", "values": {"stable_charges": null, "transition_levels": null}, "structure": {"cell": {"a": 3.809, "b": 14.487, "c": 15.202, "alpha": 104.89, "beta": 97.24, "gamma": 97.51}, "sites": [["Nb", "1a", 0, 0, 0], ["Nb", "1a", 0.008, 0.8072, 0.262], ["Nb", "1a", 0.0754, 0.6235, 0.5349], ["Nb", "1a", 0.1689, 0.0757, 0.2613], ["Nb", "1a", 0.2097, 0.8895, 0.5351], ["Nb", "1a", 0.3432, 0.1587, 0.5313], ["Nb", "1a", 0.423, 0.1159, 0.7341], ["Nb", "1a", 0.5553, 0.3851, 0.7303], ["Nb", "1a", 0.6019, 0.1988, 0.0042], ["Nb", "1a", 0.688, 0.651, 0.7304], ["Nb", "1a", 0.7101, 0.4674, 0.0036], ["Nb", "1a", 0.768, 0.2745, 0.2655], ["Nb", "1a", 0.8255, 0.9214, 0.733], ["Nb", "1a", 0.8357, 0.7285, -0.0005], ["Nb", "1a", 0.928, 0.5461, 0.266], ["Nb", "1a", 0.9405, 0.3532, 0.5325], ["O", "1a", 0.0117, 0.481, 0.5476], ["O", "1a", 0.0267, 0.3696, 0.6881], ["O", "1a", 0.0755, 0.1592, 0.9925], ["O", "1a", 0.0913, 0.0523, 0.1314], ["O", "1a", 0.1092, 0.9524, 0.2643], ["O", "1a", 0.1387, 0.871, 0.4155], ["O", "1a", 0.1511, 0.7612, 0.5462], ["O", "1a", 0.1703, 0.6519, 0.6942], ["O", "1a", 0.2131, 0.4517, 0.9858], ["O", "1a", 0.2555, 0.2392, 0.2746], ["O", "1a", 0.2619, 0.1178, 0.4089], ["O", "1a", 0.3082, 0.0476, 0.5731], ["O", "1a", 0.3274, 0.9517, 0.7067], ["O", "1a", 0.3563, 0.7397, 0.9881], ["O", "1a", 0.4061, 0.5345, 0.2771], ["O", "1a", 0.4386, 0.3228, 0.5587], ["O", "1a", 0.4579, 0.227, 0.6925], ["O", "1a", 0.5049, 0.1567, 0.8565], ["O", "1a", 0.5127, 0.0353, 0.9908], ["O", "1a", 0.5456, 0.8228, 0.2799], ["O", "1a", 0.5936, 0.6226, 0.571], ["O", "1a", 0.614, 0.5133, 0.7192], ["O", "1a", 0.6228, 0.4037, 0.85], ["O", "1a", 0.6622, 0.3221, 1.0011], ["O", "1a", 0.677, 0.2222, 0.134], ["O", "1a", 0.6936, 0.1153, 0.273], ["O", "1a", 0.7388, 0.905, 0.5773], ["O", "1a", 0.7534, 0.7935, 0.7177], ["O", "1a", 0.7692, 0.695, 0.8523], ["O", "1a", 0.7851, 0.5934, 0.9846], ["O", "1a", 0.8139, 0.5069, 0.1333], ["O", "1a", 0.8325, 0.3995, 0.2702], ["O", "1a", 0.8555, 0.3051, 0.4093], ["O", "1a", 0.869, 0.1975, 0.5442], ["O", "1a", 0.8972, 0.0771, 0.7213], ["O", "1a", 0.9118, 0.9694, 0.8561], ["O", "1a", 0.9329, 0.8749, 0.9952], ["O", "1a", 0.9397, 0.7677, 0.1322], ["O", "1a", 0.9814, 0.6812, 0.2809], ["O", "1a", 0.9927, 0.5796, 0.4129]], "relaxed_in": "r²SCAN", "starting_structure": "a calculated one from the Materials Project"}, "ground_state": {"method": "r²SCAN", "program": "our DFT code", "energy_above_hull_meV_per_atom": 0, "magnetic_order": "none"}, "notes_on_the_results": {"notes": ["The band edges are HSE06's, by our DFT code, 3.0 eV apart. Aligned by the mean electrostatic potential, HSE06's valence-band top lies 0.64 eV below r²SCAN's, and its conduction-band bottom 0.26 eV above r²SCAN's, whose gap is 2.15 eV with the supercell's settings. Unless it is said below, a deep level stays put while those edges move, so its depth changes by that edge's shift.", "The defect's levels aren't settled, since at a charge of +2 a run didn't finish or didn't settle.", "The study goes on without counting those runs of the defect, so none of the numbers below is settled. That leaves no calculated state at a charge of +2, though one there may be stable. It may lie far lower, so any formation energy below may be far too high, and any charge beyond those that were calculated is a guess. As the Fermi level rises through the gap, the defect's charge goes from +1 to −2. (+1/−2) lies 1.25 eV above the valence-band top and 1.80 eV below the conduction-band bottom. It takes more than one electron at once (negative U), and there the charge 0 lies 0.68 eV higher and −1 lies 0.46 eV higher with its hole self-trapped (and its self-interaction taken out).", "At a charge of −2, it has 6 O at 2.00 to 2.38 Å, where Nb had 6 O at 1.79 to 2.29 Å. At a charge of +1, with one unpaired electron and 88% of the atoms' spin on two O, it has 8 O at 2.16 to 2.60 Å, where Nb had 6 O at 1.79 to 2.29 Å, and lies 0.7 Å off the site, and one O atom has moved 1.8 Å off its site, and two O have formed a bond of 1.37 Å.", "Formation energy, not settled: 2.50 eV with the Fermi level in mid-gap (1.81 eV at the valence-band top and −0.55 eV at the conduction-band bottom), under the conditions of growth that favour the defect most, with chemical potentials, counted from the elements at 0 K, of −9.30 eV for Tm and −7.35 eV for Nb, in equilibrium with O₂ gas at 1000 K and 1 bar and solid TmNbO₄ from the Materials Project. Where the energy is below zero, the defect would form until it had moved the Fermi level.", "At a charge of −1 the defect can capture an electron from the conduction-band bottom, which frees 2.26 eV. Its luminescence isn't settled, since its levels aren't, so these numbers are only for information. The atoms then move, by 4.6 amu^½ Å in mass-weighted distance, and give 1.21 eV to phonons, so the emission peaks at 1.04 eV. Of that relaxation, 0.25 eV is the correction for the cell's size, mostly for the ions' polarisation beyond it. The motion and its forces are only those within the cell. By the forces that set off that motion, the phonons' mean energy is 62 meV, and so the Huang–Rhys factor is 19. That makes the band 0.65 eV wide at half its height in the cold, and 0.71 eV at 300 K. The two states' parabolas cross 0.22 eV up, which is the classical barrier to capture without light. Any error in HSE06's gap passes into these energies. This capture is at the level (−1/−2), 0.79 eV above the valence-band top and 2.26 eV below the conduction-band bottom. That isn't among the levels above, since the state at a charge of −1 misses being stable by 0.46 eV where it comes nearest. In that state the hole traps itself. 61% of its orbital is on one O, with 28% in all on four more O nearby. The first O's 2 bonds to Nb, of 1.90 to 1.94 Å, lengthen by 0.11 Å. Farther out, six O at 2.80 to 3.82 Å move most, by 0.27 to 0.32 Å.", "Another form of this crystal is 4 meV per atom lower, so this one may be unstable to a distortion that this supercell can't hold."]}, "run_times": {"this_property": ["Our DFT code, r²SCAN single point, 2 runs (56 atoms): 33 s (16 k-points) and 87 s (56 k-points) on 16 vCPUs (Intel Xeon).", "Our DFT code, HSE06 single point with band energies (56 atoms, 10 k-points, bands at 3 k-points): 11 min on 32 vCPUs (Intel Xeon).", "Our DFT code, r²SCAN single point with band energies (56 atoms, 24 k-points, bands at 4 k-points): 13 s on 16 vCPUs (AMD EPYC).", "Our DFT code, r²SCAN DFPT Γ-point phonons, permittivity and Born charges with their ground state (56 atoms, 24 k-points, further k-points of its own for the field's response): 20 min on 16 vCPUs (AMD EPYC).", "pydefect, finite-size charge corrections, 27 runs: 2 to 18 s each on 4 vCPUs, summing to 2.4 min.", "Its runs, timed or not, include those on the perfect crystal, and any on an element, but not those behind its hull of competing phases."]}}